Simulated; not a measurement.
{"formula": "Ba2GaSbAs", "space_group": "P2_1/m", "property": "band gap", "method": {"name": "HSE06, without phonons or spin–orbit coupling, but for the values that name the coupling", "program": "dft", "known_error": "In our tests HSE06 closed several narrow gaps, of up to 0.3 eV, and an optical one of 0.75 eV. A zero can also be false where the real crystal has a lower symmetry."}, "values": {"band_gap_eV": 0.0, "band_gap_with_spin_orbit_eV": 0.0}, "structure": {"cell": {"a": 7.658, "b": 4.573, "c": 10.308, "beta": 107.31}, "sites": [["Ba", "2e", 0.2092, 0.25, 0.4003], ["Ba", "2e", 0.2511, 0.25, 0.9767], ["Ga", "2e", 0.5164, 0.25, 0.7176], ["Sb", "2e", 0.6826, 0.25, 0.2948], ["As", "2e", 0.8342, 0.25, 0.8317]], "relaxed_in": "r²SCAN+rVV10", "starting_structure": "a calculated one from the Alexandria database"}, "ground_state": {"method": "r²SCAN+rVV10", "program": "dft", "energy_above_hull_meV_per_atom": 87, "band_gap_eV": 0.0, "band_gap_with_spin_orbit_eV": 0.0, "magnetic_order": "none"}, "notes_on_the_results": {"notes": ["When HSE06 is made self-consistent with spin–orbit coupling, there is still no gap."]}, "run_times": {"this_property": ["HSE06 single point with band energies (10 atoms, 50 k-points, bands at 10 k-points): 30 s on 16 vCPUs (AMD EPYC).", "r²SCAN+SOC single point with band energies (10 atoms, 90 k-points, with a search for the band edges over many further k-points): 64 s on 16 vCPUs (AMD EPYC).", "HSE06+SOC single point with band energies (10 atoms, 50 k-points, bands at 4 k-points): 2.5 min on 32 vCPUs (AMD EPYC).", "r²SCAN single point (10 atoms, 32 k-points): 10 s on 4 vCPUs (AMD EPYC).", "r²SCAN single point (10 atoms, 270 k-points): 9 s on 16 vCPUs (AMD EPYC).", "r²SCAN single point with band energies (10 atoms, 140 k-points, bands at 216 k-points): 18 s on 16 vCPUs (AMD EPYC).", "Together these used 1.9 vCPU-hours."]}}